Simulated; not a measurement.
{"formula": "Zr3Au2In", "space_group": "P4/mmm", "property": "magnetic ground state among collinear orders", "method": {"name": "r²SCAN", "program": "dft", "known_error": "On metals with no moment on V to Ni or in an f shell in our tests, it told rightly whether a magnet has a net moment or is an antiferromagnet in 4 of 7, gave moments to 7 of 18 that have no magnetic order, and made weak magnets' moments several times too large. Its competing phases and elements may have used any of our builds. Put on one zero, their energies agreed within 0.13 meV per atom in nine of ten, but about one magnetic run in fifty ended in another state."}, "notes": ["The moments are spins alone, and a site's is that within a sphere whose radius is about 0.4 of its atom's shortest bond.", "A label such as Zr1 counts that element's sites, in the structure's order.", "The values with spin–orbit coupling rest on a further run, with no atom moved and the spins started along c. All the others leave it out.", "The polarisation is averaged over about 0.1 eV."], "caution": "Some of these results are doubtful; see the notes after them.", "values": {"magnetic_order": "ferrimagnetic", "kind_of_order_is_decided_in_this_method": false, "net_moment_μB_per_formula_unit": 0.06, "magnetisation_T": 0.006, "site_moments_μB": {"Zr1": 0.27, "Zr2": -0.11}, "spin_polarisation_at_fermi_level_percent": 0, "with_spin_orbit": {"sizes_of_spin_moments_μB": {"Zr": {"from": 0.17, "to": 0.27}}, "net_spin_moment_μB_per_formula_unit": 0.09}, "without_it_on_the_same_k_points": {"sizes_of_spin_moments_μB": {"Zr": 0.14}, "net_spin_moment_μB_per_formula_unit": 0.04}, "list_of_orders": [{"order": "parallel spins (no moment on Zr)", "energy_meV_per_magnetic_atom": -9.7}, {"order": "no moments", "energy_meV_per_magnetic_atom": -7.9}, {"order": "parallel spins", "energy_meV_per_magnetic_atom": 0}]}, "structure": {"cell": {"a": 3.125, "c": 12.491}, "sites": [["Zr", "1a", 0, 0, 0], ["Zr", "2g", 0, 0, 0.3214], ["Au", "2h", 0.5, 0.5, 0.1616], ["In", "1d", 0.5, 0.5, 0.5]], "relaxed_in": "r²SCAN", "starting_structure": "a calculated one from the Alexandria database"}, "ground_state": {"method": "r²SCAN", "program": "dft", "energy_above_hull_meV_per_atom": 45}, "notes_on_the_results": {"notes": ["By their coarse meshes of k-points, the list's energies can be several meV off.", "The magnetic order is undecided, since the lowest states are too close to rank with confidence. The values are for one of them. The sites' moments are largely cancelled by an opposed spin that is spread over the other atoms and between them. DFT often gives a metal weak moments that the real one lacks, so this one's may not be real.", "This is the lowest state found from seven collinear starts. The list's distances and energies, per magnetic atom, are from rougher runs with fewer k-points, on the structure relaxed from parallel spins. With the two compared states relaxed and with the full k-points, the best other state whose large spins aren't parallel lies 3.3 meV per magnetic atom higher. The atoms that count as magnetic here are 1/3 of the Zr."]}}